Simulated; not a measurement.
{"formula": "TaCoAu2", "space_group": "P4mm", "property": "Bader charges", "method": {"name": "r²SCAN, with Bader's analysis of the density", "program": "our DFT code", "known_error": "In our tests on over 100 crystals, our DFT code's and VASP's mean charges of an element differed by 0.01 e in the median, and by about 0.3 e at most, in perchlorates, where our DFT code's match a calculation with all the electrons."}, "notes": ["Sites are numbered by element in the order of the structure's list, and are given only where an element's atoms differ by 0.05 e or more.", "A Bader charge is not an oxidation state: in a salt it's usually smaller, and in an alloy it also counts how the atoms share the space.", "Our own script averages the atoms' charges, and gives any maximum of the density on a bond between two like atoms of a non-metal or metalloid to those atoms.", "Electrons between the atoms, as in an electride, count as an atom's unless the density has a maximum there.", "The values leave out spin–orbit coupling.", "The remaining notes are on the crystal's structure and ground state.", "r²SCAN puts the magnetic metals Cr, Fe and Co too low in energy beside many of their compounds, so one that has been made can seem unstable, most of all where that element is among its competing phases.", "r²SCAN can give a metal moments that are too large, or that the real one lacks, and can choose the wrong order."], "structure": {"cell": {"a": 3.215, "c": 6.188}, "sites": [["Ta", "1a", 0, 0, 0], ["Co", "1b", 0.5, 0.5, 0.2128], ["Au", "1a", 0, 0, 0.4545], ["Au", "1b", 0.5, 0.5, 0.7328]], "relaxed_in": "r²SCAN", "starting_structure": "a calculated one from the Alexandria database"}, "values": {"mean_charges_e": {"Ta": 1.3, "Co": -0.14, "Au": -0.58}, "charges_of_unlike_sites_e": {"Au1": -0.47, "Au2": -0.69}, "mean_basin_volumes_Å3": {"Ta": 13.8, "Co": 12.5, "Au": 18.8}}, "ground_state": {"method": "r²SCAN", "program": "our DFT code", "energy_above_hull_meV_per_atom": 89, "magnetic_order": "antiferromagnetic"}, "run_times": {"this_property": ["Our DFT code, r²SCAN single point with Bader charges (8 atoms, 720 k-points, spin-polarised): 97 s on 4 vCPUs (Intel Xeon)."]}}